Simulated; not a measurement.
{"material": "Cu₂Sb on InGaAs₂(001)", "family": "metallic compounds on III–V and II–VI semiconductors", "design": {"semiconductor": "InGaAs2", "face": "(001)", "contact": "Cu2Sb"}, "name": "Cu₂Sb on InGaAs₂(001)", "semiconductor": "InGaAs2", "semiconductor_face": "(001)", "contact": "Cu2Sb", "contact_structure": "relaxed from COD 9008317", "contact_space_group": "P4/nmm", "spin": "none, so any magnetic order is left out", "terminating_element": null, "segregated_element": null, "method": "Periodic cells of alternating semiconductor and contact, each with two interfaces and its own orientation of the contact, which takes the strain. The learned potential PET-MAD chose each cell's endings and arrangement. Our DFT code then relaxed all but the semiconductor's middle in r²SCAN (PAW, 480 eV). A barrier joins r²SCAN's Fermi level to the bulk's HSE06 band edges through the electrostatic potential in that middle, with spin–orbit coupling in the valence edge. It and the interface energy are means of the cell's two interfaces. The interface energy is against the bulk semiconductor and the strained contact, whose strain energy is the learned potential's, at the chemical potentials given, which are in the middle of any range that is left free, and against the pure element for any added atoms. That with no reservoir has each cell at the potentials that favour it least, of those that the two crystals allow with the difference between the two mixed elements held as given. A relaxation has settled once its forces are under 0.12 eV/Å and the next step promises under 0.03 eV, or once they are under 0.35 eV/Å and two steps have gained under 0.03 eV.", "check_against_measurements": {"summary": "This method failed its comparison with measurements on such contacts. Against 47 published barriers of cleanly laid contacts on III–V crystals, nearly all pure metals and two on an antimony-covered face, it was 0.30 eV off (root mean square), and 0.19 eV too low on average. The difference between two contacts on one crystal was 0.22 eV off, which is worse than the 0.17 eV of predicting none, though the difference between two semiconductors under one metal did beat that. These compounds, the ordered alloys and interface energies are unchecked. So these values are this method's, and aren't known to be a real contact's.", "properties": {}}, "notes": ["arsenic's chemical potential is against its layers as r²SCAN relaxed them, which lie much further apart than in grey arsenic", "every interface is clean and at 0 K; the search lets the outer 3 to 4 Å of each crystal mix, which for a reactive metal can take up most or all of the contact, as that may be only 11 Å thick", "the search is short and can miss the lowest arrangement, and the barriers have no image lowering or band bending", "the k-mesh is shifted to leave out the zone's centre, so states at a band's very edge aren't sampled; a negative barrier means that the Fermi level lies in the band, and its size is rough", "VASP supplied the band edges' small steps from the k-mesh to the true extrema, and the spin–orbit shift", "the two mixed elements' chemical potentials differ as the energies of formation of InAs and GaAs do, or as nearly as the contact allows", "InGaAs₂ is an ordered crystal, which stands for the alloy with equal parts"], "caution": "Some of these results are doubtful; see the notes after them.", "electron_barrier_eV": -0.03, "hole_barrier_eV": 0.55, "hse06_band_gap_eV": 0.52, "interface_energy_J_per_m2": 0.59, "interface_energy_with_no_reservoir_J_per_m2": 0.74, "values_are": "means over the cells", "cells_without_a_result": 0, "barrier_standard_error_eV": 0.12, "barrier_standard_error_is": "from the difference between a cell's two interfaces", "chemical_potentials_against_the_elements_eV": {"In": -0.36, "Ga": -0.49, "As": -0.36, "Cu": 0.03, "Sb": 0.03}, "cells": [{"contact_face": "(001)", "contact_strains_percent": [3.8, 3.8], "area_angstrom2": 69.0, "formula": "As32Cu30Ga16In20Sb20", "electron_barrier_eV": -0.12, "hole_barrier_eV": 0.64, "interface_energy_J_per_m2": 0.38, "rough_electron_barriers_at_the_semiconductors_upper_and_lower_faces_from_the_field_in_its_middle_eV": [0.03, -0.27], "k_mesh": [4, 4, 1], "largest_force_eV_per_angstrom": 0.038, "relaxation_settled": true, "thickest_mixed_layer_angstrom": 0.0, "contact_atoms": 50, "contact_atoms_over_3.6_angstrom_from_the_semiconductors": 39, "structure_from_the_learned_potential": {"lattice_angstrom": [[8.308, 0.0, 0.0], [0.0, 8.308, 0.0], [-2.066, -2.1, 39.176]], "species": ["Cu", "Cu", "Cu", "Cu", "Cu", "Cu", "Cu", "Cu", "Cu", "Cu", "Cu", "Cu", "Sb", "Sb", "Sb", "Sb", "In", "In", "In", "In", "As", "As", "As", "As", "Ga", "Ga", "Ga", "Ga", "As", "As", "As", "As", "In", "In", "In", "In", "As", "As", "As", "As", "Ga", "Ga", "Ga", "Ga", "As", "As", "As", "As", "In", "In", "In", "In", "As", "As", "As", "As", "Ga", "Ga", "Ga", "Ga", "As", "As", "As", "As", "In", "In", "In", "In", "As", "As", "As", "As", "Ga", "Ga", "Ga", "Ga", "As", "As", "As", "As", "In", "In", "In", "In", "Sb", "Sb", "Sb", "Sb", "Cu", "Cu", "Sb", "Sb", "Cu", "Cu", "Sb", "Sb", "Cu", "Cu", "Cu", "Cu", "Cu", "Cu", "Cu", "Cu", "Cu", "Cu", "Cu", "Cu", "Cu", "Cu", "Sb", "Sb", "Sb", "Sb", "Sb", "Sb", "Sb", "Sb"], "cartesian_positions_angstrom": [[6.085, 4.151, -15.266], [1.898, 4.146, -15.21], [1.899, 8.312, -15.215], [6.087, 8.303, -15.266], [2.307, 2.076, -13.87], [6.438, 2.074, -13.866], [2.318, 6.232, -13.898], [6.435, 6.228, -13.872], [8.14, -0.005, -13.775], [4.016, 4.164, -13.788], [4.019, -0.01, -13.787], [8.135, 4.153, -13.776], [1.919, -0.009, -12.217], [6.073, -0.004, -12.187], [1.916, 4.164, -12.218], [6.069, 4.156, -12.187], [2.112, 6.232, -10.256], [6.265, 6.231, -10.243], [6.262, 2.077, -10.246], [2.113, 2.08, -10.274], [4.176, 6.239, -8.663], [4.171, 2.085, -8.67], [0.029, 6.239, -8.665], [0.031, 2.085, -8.674], [0.002, 0.01, -7.285], [8.31, 4.16, -7.285], [4.152, 0.009, -7.284], [4.152, 4.161, -7.284], [6.233, 8.309, -5.934], [6.233, 4.153, -5.934], [2.078, 0.0, -5.93], [2.078, 4.154, -5.931], [6.231, 6.231, -4.323], [6.231, 2.077, -4.323], [2.077, 6.231, -4.323], [2.077, 2.077, -4.323], [0.0, 6.231, -2.726], [8.308, 2.077, -2.726], [4.154, 6.231, -2.726], [4.154, 2.077, -2.726], [0.0, 0.0, -1.363], [8.308, 4.154, -1.363], [4.154, 0.0, -1.363], [4.154, 4.154, -1.363], [6.231, 8.308, 0.0], [6.231, 4.154, 0.0], [2.077, 0.0, 0.0], [2.077, 4.154, 0.0], [6.231, 6.231, 1.597], [6.231, 2.077, 1.597], [2.077, 6.231, 1.597], [2.077, 2.077, 1.597], [0.0, 6.231, 3.195], [8.308, 2.077, 3.195], [4.154, 6.231, 3.195], [4.154, 2.077, 3.195], [0.0, 0.0, 4.557], [8.308, 4.154, 4.557], [4.154, 0.0, 4.557], [4.154, 4.154, 4.557], [6.23, 8.303, 5.92], [6.227, 4.149, 5.933], [2.079, -0.006, 5.918], [2.082, 4.149, 5.932], [2.08, 2.062, 7.521], [2.081, 6.236, 7.521], [6.219, 6.235, 7.523], [6.219, 2.063, 7.523], [-0.003, 2.06, 9.109], [8.307, 6.232, 9.109], [4.149, 6.249, 9.14], [4.148, 2.042, 9.14], [0.004, 4.145, 10.451], [4.155, 4.145, 10.452], [8.308, 8.3, 10.48], [4.153, 8.299, 10.564], [6.232, 4.143, 11.806], [2.079, 4.142, 11.812], [6.279, 8.294, 11.916], [2.026, 8.295, 11.919], [6.271, 2.11, 13.452], [6.269, 6.172, 13.456], [1.981, 2.109, 13.459], [1.975, 6.172, 13.461], [4.134, 2.045, 15.24], [4.129, 6.238, 15.241], [8.279, 2.698, 15.365], [8.276, 5.564, 15.368], [4.108, 4.142, 16.641], [4.16, 8.297, 16.702], [1.865, 8.277, 17.825], [6.456, 8.285, 17.873], [0.103, 2.052, 17.905], [8.419, 6.201, 17.91], [1.924, 4.122, 17.992], [6.318, 4.132, 18.0], [4.429, 6.201, 18.004], [4.402, 2.084, 18.008], [4.07, 4.142, 19.548], [4.094, 8.293, 19.433], [8.241, 4.128, 19.73], [8.304, 8.286, 19.741], [6.462, 6.243, 19.638], [6.446, 2.014, 19.631], [2.202, 6.254, 19.565], [2.179, 1.986, 19.568], [6.097, 4.124, 21.07], [6.109, 8.286, 21.071], [2.041, 4.117, 21.062], [2.111, 8.272, 21.101], [4.263, 6.243, 21.253], [4.247, 2.031, 21.25], [8.467, 6.205, 21.381], [8.447, 2.054, 21.384], [6.367, 4.131, 23.65], [6.369, 8.284, 23.657], [2.258, 4.132, 23.636], [2.248, 8.285, 23.67]]}, "structure_relaxed_in_r2scan": {"lattice_angstrom": [[8.308, 0.0, 0.0], [0.0, 8.308, 0.0], [-2.054, -2.099, 39.182]], "species": ["Cu", "Cu", "Cu", "Cu", "Cu", "Cu", "Cu", "Cu", "Cu", "Cu", "Cu", "Cu", "Sb", "Sb", "Sb", "Sb", "In", "In", "In", "In", "As", "As", "As", "As", "Ga", "Ga", "Ga", "Ga", "As", "As", "As", "As", "In", "In", "In", "In", "As", "As", "As", "As", "Ga", "Ga", "Ga", "Ga", "As", "As", "As", "As", "In", "In", "In", "In", "As", "As", "As", "As", "Ga", "Ga", "Ga", "Ga", "As", "As", "As", "As", "In", "In", "In", "In", "As", "As", "As", "As", "Ga", "Ga", "Ga", "Ga", "As", "As", "As", "As", "In", "In", "In", "In", "Sb", "Sb", "Sb", "Sb", "Cu", "Cu", "Sb", "Sb", "Cu", "Cu", "Sb", "Sb", "Cu", "Cu", "Cu", "Cu", "Cu", "Cu", "Cu", "Cu", "Cu", "Cu", "Cu", "Cu", "Cu", "Cu", "Sb", "Sb", "Sb", "Sb", "Sb", "Sb", "Sb", "Sb"], "cartesian_positions_angstrom": [[6.062, 4.137, -15.26], [1.87, 4.16, -15.208], [1.869, 8.302, -15.212], [6.06, 8.321, -15.26], [2.325, 2.076, -13.881], [6.465, 2.075, -13.853], [2.32, 6.232, -13.888], [6.425, 6.229, -13.89], [8.12, -0.02, -13.761], [4.0, 4.173, -13.772], [4.0, -0.017, -13.773], [8.12, 4.172, -13.761], [1.907, 0.004, -12.225], [6.062, -0.008, -12.187], [1.907, 4.151, -12.225], [6.061, 4.16, -12.186], [2.123, 6.231, -10.298], [6.28, 6.23, -10.271], [6.266, 2.075, -10.284], [2.115, 2.077, -10.29], [4.183, 6.232, -8.675], [4.179, 2.078, -8.674], [0.043, 6.232, -8.672], [0.03, 2.078, -8.677], [0.008, 0.004, -7.297], [8.316, 4.153, -7.298], [4.157, 0.002, -7.297], [4.157, 4.155, -7.297], [6.236, 8.308, -5.929], [6.236, 4.155, -5.929], [2.082, 0.0, -5.926], [2.082, 4.154, -5.926], [6.231, 6.231, -4.323], [6.231, 2.077, -4.323], [2.077, 6.231, -4.323], [2.077, 2.077, -4.323], [0.0, 6.231, -2.726], [8.308, 2.077, -2.726], [4.154, 6.231, -2.726], [4.154, 2.077, -2.726], [0.0, 0.0, -1.363], [8.308, 4.154, -1.363], [4.154, 0.0, -1.363], [4.154, 4.154, -1.363], [6.231, 8.308, 0.0], [6.231, 4.154, 0.0], [2.077, 0.0, 0.0], [2.077, 4.154, 0.0], [6.231, 6.231, 1.597], [6.231, 2.077, 1.597], [2.077, 6.231, 1.597], [2.077, 2.077, 1.597], [0.0, 6.231, 3.195], [8.308, 2.077, 3.195], [4.154, 6.231, 3.195], [4.154, 2.077, 3.195], [0.0, 0.0, 4.557], [8.308, 4.154, 4.557], [4.154, 0.0, 4.557], [4.154, 4.154, 4.557], [6.23, 8.304, 5.918], [6.226, 4.15, 5.931], [2.077, -0.004, 5.917], [2.08, 4.15, 5.93], [2.078, 2.063, 7.53], [2.078, 6.236, 7.531], [6.221, 6.235, 7.532], [6.221, 2.063, 7.531], [-0.005, 2.061, 9.116], [8.304, 6.23, 9.118], [4.148, 6.252, 9.14], [4.148, 2.039, 9.14], [-0.004, 4.144, 10.476], [4.15, 4.144, 10.456], [8.303, 8.299, 10.498], [4.15, 8.299, 10.58], [6.212, 4.144, 11.816], [2.086, 4.144, 11.816], [6.272, 8.297, 11.929], [2.024, 8.297, 11.929], [6.255, 2.114, 13.488], [6.255, 6.171, 13.489], [2.001, 2.114, 13.488], [1.996, 6.171, 13.489], [4.131, 2.054, 15.265], [4.129, 6.22, 15.264], [8.284, 2.694, 15.335], [8.283, 5.583, 15.338], [4.102, 4.138, 16.694], [4.14, 8.291, 16.717], [1.838, 8.284, 17.784], [6.45, 8.285, 17.834], [0.112, 2.064, 17.887], [8.425, 6.195, 17.894], [1.911, 4.13, 17.991], [6.329, 4.131, 17.98], [4.437, 6.211, 18.043], [4.417, 2.065, 18.047], [4.07, 4.141, 19.523], [4.065, 8.29, 19.428], [8.235, 4.131, 19.728], [8.305, 8.288, 19.706], [6.49, 6.252, 19.639], [6.479, 2.008, 19.633], [2.205, 6.274, 19.568], [2.186, 1.98, 19.569], [6.09, 4.127, 21.046], [6.109, 8.288, 21.044], [2.045, 4.125, 21.037], [2.109, 8.28, 21.09], [4.282, 6.25, 21.263], [4.27, 2.018, 21.259], [8.477, 6.215, 21.398], [8.463, 2.047, 21.4], [6.374, 4.131, 23.649], [6.382, 8.286, 23.648], [2.263, 4.131, 23.638], [2.278, 8.287, 23.671]]}}, {"contact_face": "(100)", "contact_strains_percent": [-2.2, -2.9], "area_angstrom2": 69.0, "formula": "As32Cu35Ga16In20Sb21", "electron_barrier_eV": 0.17, "hole_barrier_eV": 0.34, "interface_energy_J_per_m2": 0.64, "k_mesh": [4, 2, 1], "largest_force_eV_per_angstrom": 0.053, "relaxation_settled": true, "thickest_mixed_layer_angstrom": 0.0, "contact_atoms": 56, "contact_atoms_over_3.6_angstrom_from_the_semiconductors": 45, "structure_from_the_learned_potential": {"lattice_angstrom": [[4.154, 4.154, 0.0], [-8.308, 8.308, 0.0], [0.155, -3.865, 39.683]], "species": ["Sb", "Sb", "Cu", "Sb", "Cu", "Cu", "Cu", "Cu", "Cu", "Cu", "Cu", "Cu", "Sb", "Sb", "Sb", "In", "In", "In", "In", "As", "As", "As", "As", "Ga", "Ga", "Ga", "Ga", "As", "As", "As", "As", "In", "In", "In", "In", "As", "As", "As", "As", "Ga", "Ga", "Ga", "Ga", "As", "As", "As", "As", "In", "In", "In", "In", "As", "As", "As", "As", "Ga", "Ga", "Ga", "Ga", "As", "As", "As", "As", "In", "In", "In", "In", "As", "As", "As", "As", "Ga", "Ga", "Ga", "Ga", "As", "As", "As", "As", "In", "In", "In", "In", "Sb", "Sb", "Sb", "Cu", "Cu", "Cu", "Sb", "Cu", "Cu", "Cu", "Sb", "Cu", "Cu", "Sb", "Sb", "Sb", "Sb", "Cu", "Cu", "Cu", "Cu", "Cu", "Cu", "Sb", "Sb", "Sb", "Cu", "Cu", "Cu", "Cu", "Cu", "Cu", "Sb", "Sb", "Sb", "Cu", "Cu", "Cu", "Cu", "Cu", "Cu"], "cartesian_positions_angstrom": [[1.961, 4.675, -14.291], [-3.728, 10.146, -14.186], [-6.106, 7.849, -14.253], [-0.88, 7.381, -14.107], [-3.564, 7.475, -14.104], [-3.132, 4.985, -14.038], [-0.649, 4.799, -14.179], [-0.426, 2.341, -13.99], [-6.285, 10.357, -14.092], [-5.115, 6.019, -12.788], [-4.91, 8.547, -12.201], [0.802, 3.666, -12.206], [-7.445, 8.997, -12.145], [-1.86, 3.87, -12.003], [-2.418, 8.195, -11.711], [1.986, 5.573, -10.433], [-6.09, 6.697, -10.366], [2.055, 2.515, -10.172], [-1.99, 5.92, -10.037], [-4.068, 10.476, -8.76], [-0.099, 2.051, -8.692], [-4.162, 6.233, -8.622], [0.121, 6.2, -8.602], [-0.019, 8.299, -7.261], [-4.117, 8.359, -7.332], [0.019, 0.041, -7.285], [-0.039, 4.109, -7.275], [-2.086, 8.312, -5.92], [-6.2, 8.32, -5.944], [2.076, 4.135, -5.926], [-2.095, 4.16, -5.905], [-2.077, 6.231, -4.323], [-6.231, 6.231, -4.323], [2.077, 2.077, -4.323], [2.077, 6.231, -4.323], [0.0, 6.231, -2.726], [-4.154, 6.231, -2.726], [-4.154, 10.385, -2.726], [0.0, 2.077, -2.726], [0.0, 8.308, -1.363], [-4.154, 8.308, -1.363], [0.0, 0.0, -1.363], [0.0, 4.154, -1.363], [-2.077, 8.308, 0.0], [-6.231, 8.308, 0.0], [2.077, 4.154, 0.0], [-2.077, 4.154, 0.0], [-2.077, 6.231, 1.597], [-6.231, 6.231, 1.597], [2.077, 2.077, 1.597], [2.077, 6.231, 1.597], [0.0, 6.231, 3.195], [-4.154, 6.231, 3.195], [-4.154, 10.385, 3.195], [0.0, 2.077, 3.195], [0.0, 8.308, 4.557], [-4.154, 8.308, 4.557], [0.0, 0.0, 4.557], [0.0, 4.154, 4.557], [-2.079, 8.3, 5.93], [-6.231, 8.313, 5.926], [2.078, 4.141, 5.919], [-2.076, 4.151, 5.924], [-2.072, 2.064, 7.506], [-6.229, 6.235, 7.515], [-6.242, 10.386, 7.538], [-2.094, 6.221, 7.534], [0.013, 6.196, 9.102], [-4.15, 10.408, 9.12], [-0.017, 2.06, 9.14], [-4.172, 6.222, 9.134], [-4.135, 8.337, 10.467], [-0.018, 4.138, 10.49], [-0.004, 8.256, 10.463], [-4.147, 12.459, 10.522], [-2.072, 8.213, 11.843], [2.048, 4.132, 11.885], [-6.187, 8.343, 11.87], [-2.104, 4.24, 11.858], [1.836, 6.291, 13.345], [-5.792, 6.18, 13.307], [-6.048, 10.403, 13.546], [-2.598, 6.228, 13.589], [-0.143, 1.649, 15.09], [-3.732, 9.834, 15.191], [-0.222, 6.606, 15.282], [-4.427, 7.412, 15.325], [-4.418, 5.029, 15.41], [-6.088, 6.38, 17.144], [-0.662, 3.518, 17.241], [-3.238, 3.719, 17.426], [-1.56, 8.063, 17.271], [1.075, 5.422, 17.294], [-6.216, 8.955, 17.35], [-4.436, 10.868, 17.423], [-0.537, 0.873, 17.468], [-3.416, 6.315, 17.52], [-0.378, 6.569, 19.486], [-3.172, 9.34, 19.313], [2.324, 3.8, 19.302], [-2.226, 4.778, 19.5], [-5.004, 7.505, 19.337], [0.522, 2.03, 19.379], [-1.927, 2.281, 19.341], [-4.714, 5.018, 19.411], [-7.499, 7.822, 19.404], [-0.71, 3.501, 21.47], [-3.489, 6.305, 21.496], [-6.241, 9.039, 21.379], [-3.335, 3.679, 21.545], [-6.102, 6.432, 21.396], [-0.562, 0.868, 21.384], [1.12, 5.344, 21.442], [-1.678, 8.104, 21.404], [-4.438, 10.856, 21.432], [-0.43, 6.539, 23.579], [-3.191, 9.334, 23.438], [2.338, 3.82, 23.464], [-2.237, 4.728, 23.626], [-5.045, 7.534, 23.519], [0.57, 1.946, 23.432], [-1.961, 2.264, 23.528], [-4.722, 5.019, 23.446], [-7.527, 7.782, 23.482]]}, "structure_relaxed_in_r2scan": {"lattice_angstrom": [[4.154, 4.154, 0.0], [-8.308, 8.308, 0.0], [0.158, -3.863, 39.664]], "species": ["Sb", "Sb", "Cu", "Sb", "Cu", "Cu", "Cu", "Cu", "Cu", "Cu", "Cu", "Cu", "Sb", "Sb", "Sb", "In", "In", "In", "In", "As", "As", "As", "As", "Ga", "Ga", "Ga", "Ga", "As", "As", "As", "As", "In", "In", "In", "In", "As", "As", "As", "As", "Ga", "Ga", "Ga", "Ga", "As", "As", "As", "As", "In", "In", "In", "In", "As", "As", "As", "As", "Ga", "Ga", "Ga", "Ga", "As", "As", "As", "As", "In", "In", "In", "In", "As", "As", "As", "As", "Ga", "Ga", "Ga", "Ga", "As", "As", "As", "As", "In", "In", "In", "In", "Sb", "Sb", "Sb", "Cu", "Cu", "Cu", "Sb", "Cu", "Cu", "Cu", "Sb", "Cu", "Cu", "Sb", "Sb", "Sb", "Sb", "Cu", "Cu", "Cu", "Cu", "Cu", "Cu", "Sb", "Sb", "Sb", "Cu", "Cu", "Cu", "Cu", "Cu", "Cu", "Sb", "Sb", "Sb", "Cu", "Cu", "Cu", "Cu", "Cu", "Cu"], "cartesian_positions_angstrom": [[1.961, 4.64, -14.278], [-3.693, 10.104, -14.219], [-6.091, 7.828, -14.295], [-0.892, 7.386, -14.138], [-3.546, 7.44, -14.107], [-3.139, 4.966, -14.053], [-0.657, 4.806, -14.143], [-0.395, 2.326, -14.056], [-6.231, 10.326, -14.059], [-5.148, 6.0, -12.828], [-4.931, 8.519, -12.221], [0.791, 3.636, -12.21], [-7.453, 9.059, -12.148], [-1.847, 3.858, -11.984], [-2.432, 8.229, -11.708], [1.972, 5.562, -10.425], [-6.068, 6.764, -10.38], [2.044, 2.538, -10.135], [-1.995, 5.928, -10.051], [-4.05, 10.481, -8.756], [-0.113, 2.054, -8.668], [-4.164, 6.223, -8.62], [0.109, 6.203, -8.591], [-0.026, 8.29, -7.261], [-4.117, 8.354, -7.34], [0.029, 0.036, -7.276], [-0.045, 4.113, -7.265], [-2.092, 8.314, -5.922], [-6.191, 8.321, -5.938], [2.075, 4.135, -5.924], [-2.105, 4.162, -5.902], [-2.077, 6.231, -4.323], [-6.231, 6.231, -4.323], [2.077, 2.077, -4.323], [2.077, 6.231, -4.323], [0.0, 6.231, -2.726], [-4.154, 6.231, -2.726], [-4.154, 10.385, -2.726], [0.0, 2.077, -2.726], [0.0, 8.308, -1.363], [-4.154, 8.308, -1.363], [0.0, 0.0, -1.363], [0.0, 4.154, -1.363], [-2.077, 8.308, 0.0], [-6.231, 8.308, 0.0], [2.077, 4.154, 0.0], [-2.077, 4.154, 0.0], [-2.077, 6.231, 1.597], [-6.231, 6.231, 1.597], [2.077, 2.077, 1.597], [2.077, 6.231, 1.597], [0.0, 6.231, 3.195], [-4.154, 6.231, 3.195], [-4.154, 10.385, 3.195], [0.0, 2.077, 3.195], [0.0, 8.308, 4.557], [-4.154, 8.308, 4.557], [0.0, 0.0, 4.557], [0.0, 4.154, 4.557], [-2.078, 8.306, 5.924], [-6.229, 8.321, 5.92], [2.079, 4.143, 5.913], [-2.075, 4.157, 5.92], [-2.06, 2.066, 7.5], [-6.221, 6.241, 7.511], [-6.231, 10.392, 7.537], [-2.084, 6.228, 7.53], [0.026, 6.2, 9.091], [-4.138, 10.425, 9.116], [-0.005, 2.067, 9.137], [-4.164, 6.234, 9.126], [-4.124, 8.353, 10.459], [-0.004, 4.144, 10.484], [0.009, 8.264, 10.448], [-4.136, 12.473, 10.53], [-2.056, 8.231, 11.815], [2.065, 4.149, 11.872], [-6.166, 8.37, 11.87], [-2.09, 4.248, 11.83], [1.849, 6.31, 13.353], [-5.779, 6.2, 13.303], [-6.039, 10.442, 13.571], [-2.582, 6.237, 13.558], [-0.127, 1.635, 15.076], [-3.686, 9.85, 15.203], [-0.224, 6.608, 15.263], [-4.318, 7.403, 15.306], [-4.43, 5.03, 15.409], [-6.091, 6.447, 17.139], [-0.687, 3.508, 17.26], [-3.268, 3.706, 17.389], [-1.607, 8.117, 17.278], [1.052, 5.397, 17.322], [-6.248, 9.02, 17.528], [-4.41, 10.874, 17.448], [-0.557, 0.885, 17.482], [-3.434, 6.306, 17.522], [-0.391, 6.55, 19.459], [-3.196, 9.344, 19.34], [2.304, 3.78, 19.288], [-2.24, 4.751, 19.47], [-5.023, 7.474, 19.357], [0.503, 1.999, 19.445], [-1.944, 2.272, 19.343], [-4.72, 4.997, 19.39], [-7.535, 7.801, 19.471], [-0.72, 3.491, 21.459], [-3.51, 6.298, 21.493], [-6.249, 9.024, 21.398], [-3.346, 3.661, 21.51], [-6.116, 6.425, 21.422], [-0.586, 0.842, 21.4], [1.117, 5.335, 21.421], [-1.683, 8.102, 21.353], [-4.451, 10.852, 21.472], [-0.428, 6.516, 23.566], [-3.184, 9.308, 23.447], [2.337, 3.808, 23.483], [-2.26, 4.715, 23.58], [-5.045, 7.495, 23.529], [0.538, 1.942, 23.444], [-1.975, 2.25, 23.498], [-4.727, 4.992, 23.402], [-7.524, 7.784, 23.472]]}}, {"contact_face": "(110)", "contact_strains_percent": [3.8, -2.9], "area_angstrom2": 69.0, "formula": "As32Cu37Ga16In14Sb16", "electron_barrier_eV": -0.16, "hole_barrier_eV": 0.67, "interface_energy_J_per_m2": 0.74, "rough_electron_barriers_at_the_semiconductors_upper_and_lower_faces_from_the_field_in_its_middle_eV": [0.17, -0.48], "depth_of_the_deepest_atom_whose_bonding_differs_from_the_bulks_angstrom": 5.9, "k_mesh": [4, 4, 1], "largest_force_eV_per_angstrom": 0.105, "relaxation_settled": true, "thickest_mixed_layer_angstrom": 1.8, "contact_atoms": 53, "contact_atoms_over_3.6_angstrom_from_the_semiconductors": 34, "structure_from_the_learned_potential": {"lattice_angstrom": [[8.308, 0.0, 0.0], [0.0, 8.308, 0.0], [4.082, -0.089, 35.061]], "species": ["Cu", "Cu", "Cu", "Cu", "Sb", "Sb", "Sb", "Sb", "Cu", "Cu", "Cu", "Cu", "Cu", "Cu", "Cu", "In", "As", "As", "As", "As", "In", "Ga", "Ga", "Ga", "Ga", "Cu", "As", "As", "As", "As", "In", "In", "In", "In", "As", "As", "As", "As", "Ga", "Ga", "Ga", "Ga", "As", "As", "As", "As", "In", "In", "In", "In", "As", "As", "As", "As", "Ga", "Ga", "Ga", "Ga", "As", "As", "As", "As", "In", "In", "In", "In", "As", "As", "As", "As", "Ga", "Ga", "Ga", "Ga", "As", "As", "As", "As", "Cu", "Cu", "Cu", "Cu", "Cu", "Cu", "Cu", "Cu", "Cu", "Sb", "Sb", "Sb", "Sb", "Cu", "Cu", "Cu", "Cu", "Sb", "Sb", "Cu", "Cu", "Sb", "Sb", "Cu", "Cu", "Cu", "Cu", "Cu", "Cu", "Sb", "Sb", "Cu", "Cu", "Sb", "Sb", "Cu", "Cu"], "cartesian_positions_angstrom": [[6.173, 6.468, -13.495], [2.32, 2.005, -13.456], [4.275, 0.008, -13.276], [0.018, 4.276, -13.333], [1.992, 8.136, -11.891], [2.438, 4.295, -12.02], [6.041, 4.414, -11.883], [6.591, 0.355, -12.068], [0.275, 2.05, -12.035], [4.406, 2.402, -12.194], [0.016, 6.411, -11.974], [2.16, 2.1, -10.414], [4.241, 8.769, -10.654], [0.195, 4.21, -10.736], [4.028, 6.325, -11.42], [6.209, 2.338, -9.81], [3.865, 6.202, -8.804], [0.176, 5.954, -9.0], [3.86, 2.088, -8.693], [0.291, 2.15, -8.804], [6.201, 6.824, -9.834], [-0.048, 0.175, -7.334], [8.324, 4.135, -7.309], [4.178, 0.016, -7.353], [4.138, 4.2, -7.305], [1.856, 7.227, -8.102], [6.237, 8.299, -5.971], [6.234, 4.148, -5.963], [2.099, -0.011, -5.91], [2.073, 4.162, -5.921], [6.231, 6.231, -4.323], [6.231, 2.077, -4.323], [2.077, 6.231, -4.323], [2.077, 2.077, -4.323], [0.0, 6.231, -2.726], [8.308, 2.077, -2.726], [4.154, 6.231, -2.726], [4.154, 2.077, -2.726], [0.0, 0.0, -1.363], [8.308, 4.154, -1.363], [4.154, 0.0, -1.363], [4.154, 4.154, -1.363], [6.231, 8.308, 0.0], [6.231, 4.154, 0.0], [2.077, 0.0, 0.0], [2.077, 4.154, 0.0], [6.231, 6.231, 1.597], [6.231, 2.077, 1.597], [2.077, 6.231, 1.597], [2.077, 2.077, 1.597], [0.0, 6.231, 3.195], [8.308, 2.077, 3.195], [4.154, 6.231, 3.195], [4.154, 2.077, 3.195], [0.0, 0.0, 4.557], [8.308, 4.154, 4.557], [4.154, 0.0, 4.557], [4.154, 4.154, 4.557], [6.231, 8.307, 5.922], [6.228, 4.144, 5.921], [2.077, -0.002, 5.922], [2.08, 4.15, 5.923], [6.234, 6.225, 7.507], [2.075, 2.074, 7.52], [2.06, 6.23, 7.525], [6.23, 2.071, 7.535], [4.158, 6.193, 9.104], [0.006, 2.103, 9.124], [8.292, 6.218, 9.122], [4.146, 2.057, 9.135], [0.002, 0.008, 10.432], [4.158, 8.258, 10.457], [4.153, 4.137, 10.514], [0.008, 4.16, 10.531], [6.245, 0.088, 11.86], [2.064, 8.235, 11.856], [6.217, 4.141, 11.875], [2.092, 4.204, 11.889], [2.021, 2.043, 12.899], [6.348, 6.291, 12.948], [6.232, 2.093, 13.12], [2.029, 6.234, 13.17], [8.3, 8.046, 13.394], [5.982, 4.217, 14.333], [2.101, 4.063, 14.39], [2.259, 0.019, 14.519], [6.054, 8.361, 14.558], [4.289, 6.369, 14.625], [4.013, 2.022, 14.627], [0.075, 2.216, 14.689], [8.2, 5.734, 14.761], [8.364, 8.16, 15.961], [2.131, 6.102, 16.058], [6.159, 2.244, 16.085], [4.109, 4.18, 16.094], [2.328, 0.143, 17.317], [6.328, 4.374, 17.606], [0.048, 2.067, 17.331], [4.241, 6.288, 17.457], [1.879, 3.888, 17.529], [6.038, 8.134, 17.298], [4.073, 2.053, 17.48], [8.262, 6.062, 17.407], [4.064, 4.191, 18.988], [8.311, 8.234, 18.699], [2.065, 6.218, 18.838], [6.272, 1.982, 18.853], [0.285, 2.148, 20.112], [4.294, 6.482, 20.266], [6.258, 4.131, 20.365], [2.114, 0.114, 20.146], [8.048, 6.033, 20.168], [4.032, 1.884, 20.282], [1.924, 4.137, 20.401], [6.284, 8.126, 20.331]]}, "structure_relaxed_in_r2scan": {"lattice_angstrom": [[8.308, 0.0, 0.0], [0.0, 8.308, 0.0], [4.086, -0.096, 35.068]], "species": ["Cu", "Cu", "Cu", "Cu", "Sb", "Sb", "Sb", "Sb", "Cu", "Cu", "Cu", "Cu", "Cu", "Cu", "Cu", "In", "As", "As", "As", "As", "In", "Ga", "Ga", "Ga", "Ga", "Cu", "As", "As", "As", "As", "In", "In", "In", "In", "As", "As", "As", "As", "Ga", "Ga", "Ga", "Ga", "As", "As", "As", "As", "In", "In", "In", "In", "As", "As", "As", "As", "Ga", "Ga", "Ga", "Ga", "As", "As", "As", "As", "In", "In", "In", "In", "As", "As", "As", "As", "Ga", "Ga", "Ga", "Ga", "As", "As", "As", "As", "Cu", "Cu", "Cu", "Cu", "Cu", "Cu", "Cu", "Cu", "Cu", "Sb", "Sb", "Sb", "Sb", "Cu", "Cu", "Cu", "Cu", "Sb", "Sb", "Cu", "Cu", "Sb", "Sb", "Cu", "Cu", "Cu", "Cu", "Cu", "Cu", "Sb", "Sb", "Cu", "Cu", "Sb", "Sb", "Cu", "Cu"], "cartesian_positions_angstrom": [[6.166, 6.487, -13.529], [2.329, 1.998, -13.474], [4.264, 0.004, -13.292], [0.019, 4.273, -13.376], [1.962, 8.143, -11.91], [2.437, 4.304, -12.038], [6.049, 4.418, -11.921], [6.598, 0.368, -12.079], [0.298, 2.061, -12.091], [4.406, 2.423, -12.234], [0.019, 6.421, -12.059], [2.159, 2.123, -10.426], [4.224, 8.778, -10.724], [0.204, 4.226, -10.791], [3.976, 6.328, -11.424], [6.218, 2.362, -9.857], [3.875, 6.207, -8.811], [0.148, 5.936, -8.984], [3.873, 2.077, -8.724], [0.284, 2.136, -8.808], [6.202, 6.774, -9.926], [-0.045, 0.14, -7.363], [8.308, 4.115, -7.303], [4.191, 0.009, -7.364], [4.132, 4.189, -7.332], [1.854, 7.214, -8.145], [6.248, 8.303, -5.967], [6.216, 4.142, -5.951], [2.11, -0.011, -5.923], [2.071, 4.159, -5.919], [6.231, 6.231, -4.323], [6.231, 2.077, -4.323], [2.077, 6.231, -4.323], [2.077, 2.077, -4.323], [0.0, 6.231, -2.726], [8.308, 2.077, -2.726], [4.154, 6.231, -2.726], [4.154, 2.077, -2.726], [0.0, 0.0, -1.363], [8.308, 4.154, -1.363], [4.154, 0.0, -1.363], [4.154, 4.154, -1.363], [6.231, 8.308, 0.0], [6.231, 4.154, 0.0], [2.077, 0.0, 0.0], [2.077, 4.154, 0.0], [6.231, 6.231, 1.597], [6.231, 2.077, 1.597], [2.077, 6.231, 1.597], [2.077, 2.077, 1.597], [0.0, 6.231, 3.195], [8.308, 2.077, 3.195], [4.154, 6.231, 3.195], [4.154, 2.077, 3.195], [0.0, 0.0, 4.557], [8.308, 4.154, 4.557], [4.154, 0.0, 4.557], [4.154, 4.154, 4.557], [6.231, 8.307, 5.923], [6.23, 4.14, 5.921], [2.076, -0.008, 5.92], [2.078, 4.153, 5.921], [6.227, 6.22, 7.514], [2.081, 2.072, 7.519], [2.067, 6.227, 7.529], [6.22, 2.07, 7.538], [4.154, 6.184, 9.12], [0.007, 2.11, 9.116], [8.294, 6.198, 9.123], [4.141, 2.051, 9.144], [-0.001, 0.003, 10.422], [4.152, 8.252, 10.472], [4.147, 4.126, 10.528], [0.009, 4.15, 10.56], [6.248, 0.077, 11.848], [2.051, 8.231, 11.843], [6.207, 4.131, 11.866], [2.096, 4.174, 11.892], [2.021, 2.024, 12.922], [6.321, 6.275, 12.91], [6.237, 2.082, 13.094], [2.016, 6.222, 13.158], [8.314, 8.026, 13.384], [5.983, 4.186, 14.336], [2.054, 4.062, 14.414], [2.26, -0.006, 14.517], [6.071, 8.342, 14.525], [4.297, 6.346, 14.64], [4.014, 1.978, 14.64], [0.07, 2.215, 14.7], [8.168, 5.74, 14.766], [8.371, 8.139, 15.964], [2.115, 6.126, 16.035], [6.153, 2.211, 16.078], [4.103, 4.155, 16.083], [2.31, 0.143, 17.34], [6.326, 4.342, 17.603], [0.076, 2.046, 17.326], [4.244, 6.275, 17.432], [1.876, 3.889, 17.494], [6.041, 8.109, 17.284], [4.051, 2.033, 17.47], [8.245, 6.032, 17.403], [4.05, 4.178, 18.963], [8.304, 8.215, 18.706], [2.06, 6.21, 18.826], [6.27, 1.958, 18.823], [0.264, 2.162, 20.079], [4.31, 6.464, 20.21], [6.254, 4.115, 20.353], [2.096, 0.13, 20.149], [8.047, 6.01, 20.147], [4.037, 1.871, 20.253], [1.926, 4.128, 20.388], [6.29, 8.107, 20.334]]}}], "notes_on_the_results": {"notes": ["at electron barriers under 0.17 eV the Fermi level is inside r²SCAN's own conduction band, whose electrons may hold the barrier up", "in 1 of its 3 cells the two crystals have mixed, so the interface isn't abrupt: the barrier there is that of the mixed layer found, and not of the contact's own crystal and face, and the interface energy includes the heat of that reaction, as far as this thin cell and short search let it go", "the search could add or remove atoms at the chemical potentials given, as if from a reservoir, and the interface energy includes what that gained; had the two crystals been their only source, with pure elements left over or the alloy's proportions shifted, the same cells would give 0.74 J/m², or less if those elements reacted in turn", "along (001) this ordered alloy is a stack of pure planes, and the search tried only three of each face's four endings, so which parent compound's layer meets the contact, and a surplus of up to a plane, may come from that limit or from only a slight preference", "the calculated gap is 0.2 to 0.4 eV narrower than the measured one"]}, "run_times": ["structure search with the learned potential PET-MAD, 5 runs (115 to 170 atoms): 649 to 1,194 s each on 16 vCPUs (AMD EPYC).", "r²SCAN relaxation in our DFT code, 3 runs (115 to 124 atoms): 146 to 212 s each on 16 vCPUs (AMD EPYC, Intel Xeon).", "r²SCAN single point in our DFT code (118 atoms): 1,440 s on 16 vCPUs (Intel Xeon).", "r²SCAN single point in our DFT code, 2 runs (115 to 124 atoms): 190 to 467 s each on 16 vCPUs (Intel Xeon)."]}